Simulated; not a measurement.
{"formula": "CdP2", "space_group": "I4_122", "property": "point defect", "of": {"defect": "P vacancy"}, "method": {"name": "r²SCAN supercell at one k-point, searched from several starting structures in PBEsol, corrected for its size, and set against HSE06's band edges", "program": "VASP 6.6.1, with our DFT code for the band edges and the permittivity, and pydefect 0.10.1 for the correction"}, "notes": ["Charges from +3 to −1 were calculated, in a supercell of 48 atoms whose images lie 11.0 Å apart. There, at one mean-value k-point, away from Γ, VASP relaxed 14 defect structures with PBEsol, and then, with r²SCAN, the best at each charge that the defect held. A relaxation stops, often at its first step in the second functional, once it is predicted to gain under 4 meV more in the first or 8 meV in the second, and that gain is counted. One that runs out of steps may have up to 50 meV left. The size correction (after Kumagai and Oba) uses a static permittivity of 12.7 to 14.9 by axis."], "caution": "Some of these results are doubtful; see the notes after them.", "values": {"host_band_gap_eV": 1.37, "stable_charges": [1, -1], "further_charges_may_be_stable": true, "transition_levels": [{"charges": "+1/-1", "above_valence_band_eV": 1.26, "below_conduction_band_eV": 0.11}], "formation_energy_with_fermi_level_at_valence_band_top_eV": {"+1": 0.73, "-1": 3.26}, "formation_energy_with_fermi_level_in_mid_gap_eV": 1.42, "growth_for_these_energies": {"favours_the_defect": "most", "chemical_potentials_from_elements_at_0_K_eV": {"P": -0.23}, "in_equilibrium_with": ["solid Cd₃P₂ from the Materials Project"]}, "opposite_growth": {"chemical_potentials_from_elements_at_0_K_eV": {"P": -0.08}, "in_equilibrium_with": ["solid CdP₄ from the Materials Project"], "adds_to_formation_energy_eV": 0.15}}, "structure": {"cell": {"a": 7.75, "c": 4.481}, "sites": [["Cd", "4a", 0, 0, 0], ["P", "8f", 0.4234, 0.25, 0.125]], "relaxed_in": "r²SCAN", "starting_structure": "a calculated one from the Alexandria database"}, "ground_state": {"method": "r²SCAN", "program": "our DFT code", "energy_above_hull_meV_per_atom": 20, "magnetic_order": "none"}, "notes_on_the_results": {"notes": ["Aligned by the mean electrostatic potential, HSE06's valence-band top lies 0.26 eV below r²SCAN's, and its conduction-band bottom 0.12 eV above r²SCAN's, whose gap is 0.99 eV with the supercell's settings. Unless it is said below, a deep level stays put while those edges move, so its depth changes by that edge's shift.", "The level (+1/−1) takes more than one electron at once, but there the charge 0 lies 0.09 eV higher by a hydrogen-like estimate, so near that a negative U isn't shown.", "At a charge of +1, its 2 nearest P (at first 2.21 Å away) move about 0.5 Å inwards, and its 2 nearest Cd (at first 2.63 Å away) move about 0.4 Å outwards, and two P have formed a bond of 2.29 Å. At a charge of −1, its 2 nearest P (at first 2.21 Å away) move by up to 0.1 Å outwards and 0.1 Å inwards, and its 2 nearest Cd (at first 2.63 Å away) move by up to 0.2 Å outwards and 0.3 Å inwards.", "The level (+1/−1) lies so near the conduction-band bottom that the charge −1 may not be stable.", "The remaining notes are on the crystal's structure and ground state.", "The crystal lies 20 meV per atom above another structure of this formula, one from the Materials Project in space group P4_12_12.", "At its size, the gap in r²SCAN is typically 20 to 40% too narrow, by our tests, and can be under half the real one."], "on_the_method": {"known_error": "This sort of defect wasn't checked systematically, but donors' levels deeper than 0.1 eV were 0.4 eV from measured ones on average, and anion vacancies' 0.6 eV; formation energies were 0.5 eV off for Schottky and Frenkel pairs, nearly all in halides, and a like calculation of neutral oxygen vacancies was 0.8 eV off."}}, "run_times": {"this_property": ["Our DFT code, r²SCAN single point (6 atoms, 81 k-points): 5 s on 4 vCPUs (AMD EPYC).", "Our DFT code, HSE06 single point with band energies (6 atoms, 6×6×6 k-mesh, bands at 1 k-point): 45 s on 16 vCPUs (AMD EPYC).", "Our DFT code, r²SCAN single point with band energies (6 atoms, 192 k-points, bands at 4 k-points): 8 s on 4 vCPUs (AMD EPYC).", "Our DFT code, r²SCAN DFPT Γ-point phonons, permittivity and Born charges with their ground state (6 atoms, 108 k-points, 9×9×9 k-mesh for the density and further k-points of its own for the field's response): 92 s on 4 vCPUs (AMD EPYC).", "pydefect, finite-size charge corrections, 13 runs: 2 to 3 s each on 4 vCPUs, summing to 34 s.", "Its runs, timed or not, include those on the perfect crystal, and any on an element, but not those behind its hull of competing phases."]}}